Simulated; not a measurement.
{"formula": "Sr2Ir2GaGe", "space_group": "P4mm", "property": "relaxed structure and formation energy", "method": {"name": "r²SCAN", "program": "our DFT code", "known_error": "On alloys and other crystals with few anions or none in our tests, it missed measured formation enthalpies by 0.05 eV per atom and volumes by 1.5% on average. Its competing phases and elements may have used any of our builds. Put on one zero, their energies agreed within 0.13 meV per atom in nine of ten, but about one magnetic run in fifty ended in another state."}, "notes": ["A learned potential took the relaxation's first steps, and DFT finished it. No distortion of lower symmetry was looked for, except any that an order of spins or orbitals brings, so the crystal may be unstable against one.", "The values with spin–orbit coupling rest on a further run, with no atom moved. All the others leave it out. In our tests on six compounds, our DFT code and VASP differed by 0.01 eV per atom on average in the coupling's effect on the formation energy.", "The hull is built from a list of measured and predicted phases of these elements, in the same method. Most of those were relaxed by a learned potential and then loosely by DFT, which in a few left the potential's cell as it was.", "In our tests the cohesive energies of 22 transition metals missed by 0.4 eV per atom on average, and a compound carries its elements' errors in proportion.", "The states at the Fermi level are averaged over about 0.1 eV.", "A label such as Sr1 counts that element's sites, in the structure's order.", "The formation energy is relative to fcc Sr (ferromagnetic in r²SCAN, unlike the real metal; the moments lower that metal by about 8 meV per Sr atom), fcc Ir, α-Ga and diamond Ge.", "Our list of phases has no other structure of this formula, so none was compared."], "values": {"formation_energy_eV_per_atom": -0.633, "energy_above_hull_meV_per_atom": 16, "cohesive_energy_eV_per_atom": 4.73, "band_gap_eV": 0.0, "states_at_fermi_level_per_eV_per_atom": 0.49, "unenhanced_sommerfeld_coefficient_mJ_per_K2_per_mol_of_atoms": 1.15, "density_g_per_cm3": 8.33, "volume_Å3_per_atom": 23.32, "magnetic_order": "none", "formation_energy_with_spin_orbit_eV_per_atom": -0.616, "band_gap_with_spin_orbit_eV": 0.0, "states_at_fermi_level_with_spin_orbit_per_eV_per_atom": 0.49, "dimensions_of_bonding": 3, "is_polar": true, "nearest_neighbours_Å": {"Ir–Ge": 2.49, "Ir–Ga": 2.53, "Sr–Ir": 3.18, "Sr–Ga": 3.22}, "neighbours": {"Sr1": "4 Ir at 3.18 Å, 4 Ge at 3.23 Å, 2 Ga at 3.69 and 3.88 Å and 4 Sr at 4.14 Å", "Sr2": "4 Ga at 3.22 Å, 4 Ir at 3.23 Å, 2 Ge at 3.66 and 3.91 Å and 4 Sr at 4.14 Å", "Ir": "2 Ge at 2.49 Å, 2 Ga at 2.53 Å, 4 Ir at 3.04 Å and 4 Sr (2 at 3.18 and 2 at 3.23 Å)", "Ga": "4 Ir at 2.53 Å and 6 Sr (4 at 3.22, 1 at 3.69 and 1 at 3.88 Å)", "Ge": "4 Ir at 2.49 Å and 6 Sr (4 at 3.23, 1 at 3.66 and 1 at 3.91 Å)"}, "shortest_distances_of_other_pairs_Å": {"Ga–Ge": 4.0}, "lowest_mixture_of_other_formulas": [{"formula": "Sr3Ir2Ge2", "space_group": "Pbcm", "share_of_atoms": 0.583, "formation_energy_eV_per_atom": -0.632, "structure_is_from": "Alexandria"}, {"formula": "SrIr2Ga2", "space_group": "Fddd", "share_of_atoms": 0.417, "formation_energy_eV_per_atom": -0.674, "structure_is_by_analogy": true}], "energy_above_that_mixture_meV_per_atom": 16}, "structure": {"cell": {"a": 4.299, "c": 7.57}, "sites": [["Sr", "1a", 0, 0, 0], ["Sr", "1b", 0.5, 0.5, 0.3719], ["Ir", "2c", 0.5, 0, 0.6897], ["Ga", "1a", 0, 0, 0.5126], ["Ge", "1b", 0.5, 0.5, 0.8556]], "relaxed_in": "r²SCAN", "before_relaxation": {"source": "a calculated one from the Open Quantum Materials Database", "space_group": "P4mm", "cell": {"a": 4.319, "c": 7.666}, "sites": [["Sr", "1a", 0, 0, 0], ["Sr", "1b", 0.5, 0.5, 0.3652], ["Ir", "2c", 0.5, 0, 0.6839], ["Ga", "1a", 0, 0, 0.506], ["Ge", "1b", 0.5, 0.5, 0.8481]]}}, "notes_on_the_results": {"notes": ["No lower state came from starting with parallel or opposed spins."]}, "run_times": {"relaxation_and_ground_state": ["The learned potential PET-MAD, first guess at the structure, which DFT may not use (6 atoms): 12 s on 4 vCPUs (AMD EPYC).", "Our DFT code, r²SCAN single point, 11 runs: from 8 s (6 atoms, 216 k-points, light settings) to 35 s (12 atoms, 108 k-points, spin-polarised, light settings) on 4 vCPUs, summing to 3.4 min.", "Our DFT code, r²SCAN single point (12 atoms, 108 k-points, spin-polarised, light settings): 12 s on 16 vCPUs (AMD EPYC).", "Our DFT code, r²SCAN relaxation (6 atoms, 294 k-points, 6 steps): 31 s on 4 vCPUs (AMD EPYC).", "Our DFT code, r²SCAN single point with band energies (6 atoms, 384 k-points, bands at 165 k-points): 18 s on 4 vCPUs (AMD EPYC).", "Our DFT code, r²SCAN single point with density of states (6 atoms, 128 k-points, 1,024-point k-mesh for the density of states): 17 s on 4 vCPUs (AMD EPYC).", "Our DFT code, r²SCAN+SOC single point with density of states (6 atoms, 128 k-points, 1,024-point k-mesh for the density of states): 19 s on 16 vCPUs (AMD EPYC).", "Together these used 27 vCPU-minutes."]}}